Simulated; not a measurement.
{"formula": "SrVO3Cl", "space_group": "Pnma", "property": "elastic stiffness", "method": {"name": "r²SCAN, from the stresses under strains of about 1% with the atoms relaxed, at 0 K", "program": "dft", "known_error": "In our tests of r²SCAN on semiconductors and insulators without moments, the bulk modulus was typically 6% from the measured one (167 crystals), and the shear modulus 4%, mostly too high (57)."}, "notes": ["The constants are the independent ones, in Voigt's notation, with x along a and y in the plane of a and b.", "The first three moduli are a polycrystal's, as Hill's means of Reuss's and Voigt's bounds, and they give the sound speeds and the Debye temperature. The hydrostatic bulk modulus is a single crystal's, in the limit of zero pressure. The minimum conductivity is Cahill's estimate of what vibrations alone would carry in the same solid fully disordered, at high temperature, and isn't the crystal's.", "An elastically stable crystal can still have unstable vibrations.", "The remaining notes are on the crystal's structure and ground state.", "In our tests on thirteen oxides of pentavalent V, the gap in r²SCAN was from 13% narrower than the measured one to 30% wider, and more often wider."], "structure": {"cell": {"a": 10.11, "b": 5.254, "c": 6.965}, "sites": [["Sr", "4c", 0.1921, 0.25, 0.0967], ["V", "4c", 0.0416, 0.25, 0.5544], ["O", "4c", 0.1409, 0.25, 0.7346], ["O", "8d", 0.0996, 0.5075, 0.4047], ["Cl", "4c", 0.393, 0.25, 0.4321]], "relaxed_in": "r²SCAN", "starting_structure": "a calculated one from the Materials Project"}, "values": {"bulk_modulus_GPa": 65.0, "shear_modulus_GPa": 29.1, "young_modulus_GPa": 75.9, "poisson_ratio": 0.31, "elastically_stable": true, "elastic_constants_GPa": {"C11": 106, "C12": 25.7, "C13": 36.6, "C22": 189, "C23": 37.4, "C33": 107, "C44": 26.1, "C55": 25.3, "C66": 13.1}, "density_g_per_cm3": 3.99, "hydrostatic_bulk_modulus_GPa": 63.3, "bulk_modulus_bounds_GPa": [63.3, 66.8], "shear_modulus_bounds_GPa": [25.1, 33.0], "universal_anisotropy_index": 1.6, "bulk_over_shear_modulus": 2.24, "young_moduli_along_x_y_z_GPa": [92.4, 174, 89.4], "linear_compressibilities_along_x_y_z_per_TPa": [6.59, 3.2, 6.0], "longitudinal_sound_speed_km_per_s": 5.1, "transverse_sound_speed_km_per_s": 2.7, "mean_sound_speed_km_per_s": 3.02, "debye_temperature_K": 361, "minimum_lattice_thermal_conductivity_W_per_m_K": 0.94}, "ground_state": {"method": "r²SCAN", "program": "dft", "energy_above_hull_meV_per_atom": 0, "magnetic_order": "none"}, "run_times": {"this_property": ["r²SCAN relaxation in a fixed cell for the elastic constants, 7 runs (24 atoms, 48 k-points): from 12 s (3 steps) to 30 s (5 steps) on 16 vCPUs (AMD EPYC), summing to 2.4 min."]}}